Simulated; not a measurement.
{"formula": "Lu(SeO3)F", "space_group": "P2_1/m", "property": "doping limits", "method": {"name": "r²SCAN supercells of the charged native defects, at one k-point, corrected for their size, and set against HSE06's band edges", "program": "VASP 6.6.1, with our DFT code for the band edges and the permittivity, and pydefect 0.10.1 for the correction", "known_error": "Where two crystals' limits differed by 0.75 eV or more, the one with the lower value had reached the higher measured carrier density in 26 of 26 p-type pairs, mostly against three oxides, and 36 of 47 n-type ones, and in wide gaps the limits can be too hopeful by 0.7 eV or more."}, "notes": ["The limits are from vacancies of Lu, Se, O and F; the vacancy of a whole SeO₃ ion; interstitial Lu, Se, O and F; the antisites F on O, F on Lu, F on Se, O on Lu, O on Se, Lu on F, Lu on O, Se on F, Se on O, Se on Lu, O on F and Lu on Se. Net charges are in brackets, with any spin. With its electrons paired, each is taken at its usual charges, or, if it has none, at growing charges of both signs, up to one that is too great for it, and beyond 4 only as far as its ions' full charges lead. Unpaired electrons are tried where one of those states has a level for them. A listed state needn't be the defect's stable one anywhere in the gap, and at a high charge may include carriers that the host traps beside it. No molecular ion was calculated as an interstitial. The supercell has 48 atoms, and its images lie 9.5 Å apart. There, at one mean-value k-point, away from Γ, VASP relaxed 131 defect structures with PBEsol, and then, with r²SCAN, each defect's best at each charge that it held. A relaxation stops, often at its first step in the second functional, once it is predicted to gain under 4 meV more in the first or 8 meV in the second, and that gain is counted. One that runs out of steps may have up to 50 meV left. The size correction (after Kumagai and Oba) uses a static permittivity of 4.9 to 10.1 by axis.", "A limit is the Fermi level at which the first of these native defects costs nothing, and says nothing of whether a dopant dissolves or is shallow. The growth may be as rich in F as the element is at 0 K, and isn't limited by the hot gas.", "The remaining notes are on the crystal's structure and ground state.", "The gap in r²SCAN is typically 20 to 30% too narrow, by our tests."], "caution": "Some of these results are doubtful; see the notes after them.", "values": {"host_band_gap_eV": 5.41, "p_type_limit_above_valence_band_eV": 0.71, "n_type_limit_below_conduction_band_eV": 2.25, "growth_for_these_limits": "the best for each doping"}, "structure": {"cell": {"a": 4.304, "b": 6.89, "c": 6.485, "beta": 95.08}, "sites": [["Lu", "2e", 0.0382, 0.25, 0.129], ["Se", "2e", 0.8181, 0.25, 0.6472], ["O", "2e", 0.0809, 0.25, 0.4732], ["O", "4f", 0.0499, 0.5725, 0.1796], ["F", "2e", 0.5372, 0.25, 0.1368]], "relaxed_in": "r²SCAN", "starting_structure": "a calculated one from the Materials Project"}, "ground_state": {"method": "r²SCAN", "program": "our DFT code", "energy_above_hull_meV_per_atom": 2, "magnetic_order": "none"}, "notes_on_the_results": {"notes": ["Aligned by the mean electrostatic potential, HSE06's valence-band top lies 0.61 eV below r²SCAN's, and its conduction-band bottom 0.48 eV above r²SCAN's, whose gap is 4.32 eV with the supercell's settings. The chemical potentials are bounded by the crystal's competing phases, calculated in our DFT code with r²SCAN at 0 K, and by O₂ at 1000 K and 1 bar, with free energies from CODATA and the NIST-JANAF tables. Any lower form of its own formula is ignored. These energies put the crystal 2 meV per atom above its competing phases of other formulas, which is within the functional's error, so it is taken as level with them, which narrows the chemical potentials' range or fixes them.", "p-type limit: 0.71 eV, counted from the valence-band top into the gap. With the Fermi level there, the O vacancy (2+) costs nothing. This is with chemical potentials, counted from the elements at 0 K, of −8.35 eV for Lu, −0.53 eV for Se, −1.10 eV for O and −3.07 eV for F, in equilibrium with O₂ gas at 1000 K and 1 bar, solid LuF₃ (structure by analogy), solid Lu₃(SeO₃)₄F and solid Lu₃O₂F₅ from the Materials Project.", "In that growth, with the Fermi level at the valence-band top, the formation energies, in the order in which the donors would pin it, are −1.41 eV for the O vacancy (2+), −2.10 eV for interstitial Lu (3+), −0.56 eV for F on O (+), −0.17 eV for the F vacancy (+), −0.13 eV for the O vacancy (+, spin 1/2), 0.07 eV for Se on O (4+), 0.06 eV for the SeO₃ vacancy (2+), 0.20 eV for interstitial Lu (2+, spin 1/2), 0.57 eV for Se on F (3+), 0.75 eV for Se on Lu (3+), 0.74 eV for Se on O (2+), 1.10 eV for Se on F (2+, spin 1/2), 2.07 eV for Se on Lu (2+, spin 1/2), 1.56 eV for Se on O (+, spin 1/2), 1.72 eV for Se on Lu (+), 2.06 eV for Se on F (+), 3.23 eV for the SeO₃ vacancy (+, spin 1/2) and 9.49 eV for F on Se (+). Where a defect costs more at a greater charge, by these energies it never takes that charge with the Fermi level in the gap. For interstitial Se (6+), interstitial Se (4+), F on Lu (2+), F on Lu (4+), F on Se (3+), O on Lu (+), O on Lu (3+), Lu on F (2+), Lu on F (4+), Lu on O (+), Lu on O (3+), Lu on O (5+), Se on F (5+), Se on O (6+) and a lower form of Se on Lu (3+) there is only a rough estimate from PBEsol, by which each would pin the Fermi level later. Around the O vacancy (2+), one O atom nearby moves 1.1 Å towards the site, and then has 2 Se at 1.82 to 1.92 Å.", "n-type limit: 2.25 eV, counted from the conduction-band bottom into the gap. With the Fermi level there, interstitial F (−) costs nothing. This is with chemical potentials, counted from the elements at 0 K, of −7.96 eV for Lu, 0.00 eV for Se, −1.36 eV for O and −3.20 eV for F, in equilibrium with elemental Se, solid LuF₃ (structure by analogy), solid Lu₃(SeO₃)₄F and solid Lu₃O₂F₅ from the Materials Project. The limit depends on how stable solid LuF₃ really is, for which only a predicted structure was used.", "In that growth, with the Fermi level at the conduction-band bottom, the formation energies, in the order in which the acceptors would pin it, are −2.25 eV for interstitial F (−), −1.70 eV for O on F (−), −3.01 eV for interstitial O (2−), −3.23 eV for the Lu vacancy (3−), −1.12 eV for Se on O (2−), −0.37 eV for interstitial O (−, spin 1/2), −0.94 eV for O on Lu (3−), −0.74 eV for O on Lu (4−, spin 1/2), −0.11 eV for Se on F (−), 0.04 eV for the Lu vacancy (2−, spin 1/2), 1.21 eV for O on Lu (2−, spin 1/2), 0.68 eV for Lu on Se (−), 2.37 eV for Lu on O (3−), 0.82 eV for Se on O (−, spin 1/2), 2.09 eV for O on Se (2−), 2.26 eV for F on Lu (2−), 3.69 eV for Lu on O (2−, spin 1/2), 3.73 eV for F on Se (2−, spin 1/2), 3.42 eV for the F vacancy (−), 4.05 eV for O on Se (−, spin 1/2), 6.20 eV for F on Lu (−, spin 1/2) and 6.32 eV for F on Se (−, spin 1). Where a defect costs more at a greater charge, by these energies it never takes that charge with the Fermi level in the gap. For the Se vacancy (4−), F on Lu (4−), F on Lu (3−), F on Se (3−), F on Se (5−), O on Lu (−), O on Lu (5−), O on Se (4−), O on Se (6−), Lu on F (2−), Lu on F (4−), Lu on O (−), a lower form of Lu on O (3−), Se on F (3−) and Se on O (4−) there is only a rough estimate from PBEsol, by which each would pin the Fermi level later. Interstitial F (−) has 2 Lu at 2.24 Å, 1 F at 2.37 Å and 1 O at 2.69 Å, and one F atom has moved 1.2 Å away from it.", "HSE06 often falls short in a gap this wide. DD-RSH-CAM, a hybrid whose exact exchange follows the crystal's screening in r²SCAN, puts the band edges 7.5 eV apart, by our DFT code and without spin–orbit coupling. In oxides that is often 0.5 eV or more too wide. With its edges in place of HSE06's, the same defects would give a p-type limit of 2.01 eV and an n-type limit of 3.02 eV. In our tests on four oxides and nitrides, published n-type limits lay within about 0.2 eV of DD-RSH-CAM's, and three p-type ones between the two hybrids'.", "Interstitial F (+), O on Se (2+), O on Se (+), Se on O (3+) and Se on Lu (4+) are left out, since each doesn't hold that charge here, and takes electrons from the valence band or from distant atoms. Whether a defect holds a charge was tested only in PBEsol or r²SCAN, so a state that is left out might be held with the Fermi level between r²SCAN's band edge and HSE06's. One of the runs for each of F on Lu (4−) and O on Lu (5−) gave no usable energy, so a cheaper form may have been missed. A hole or an electron in a wide orbital that is made of a band's own states is taken to move with that band's edge from r²SCAN to HSE06. The formation energies above include that change, which is 0.61 eV for Se on Lu (2+, spin 1/2).", "Another form of this crystal is 1 meV per atom lower, so this one may be unstable to a distortion that this supercell can't hold."]}, "run_times": {"this_property": ["Our DFT code, r²SCAN single point (12 atoms, 48 k-points): 7 s on 4 vCPUs (AMD EPYC).", "Our DFT code, HSE06 single point with band energies (12 atoms, 36 k-points, bands at 2 k-points): 46 s on 16 vCPUs (Intel Xeon).", "Our DFT code, r²SCAN single point with band energies (12 atoms, 112 k-points, bands at 4 k-points): 7 s on 4 vCPUs (AMD EPYC).", "Our DFT code, r²SCAN DFPT Γ-point phonons, permittivity and Born charges with their ground state (12 atoms, 48 k-points, further k-points of its own for the field's response): 30 s on 16 vCPUs (AMD EPYC).", "pydefect, finite-size charge corrections, 170 runs: 2 to 5 s each on 4 vCPUs, summing to 6.9 min.", "Our DFT code, r²SCAN DFPT permittivity and Born charges with their ground state (12 atoms, 48 k-points, further k-points of its own for the field's response): 8 s on 16 vCPUs (AMD EPYC).", "Our DFT code, RPA@r²SCAN dielectric matrix at one q-point with its ground state (12 atoms, 4 k-points, 799 empty bands, 150 eV screening cutoff): 28 s on 16 vCPUs (Intel Xeon).", "Our DFT code, DD-RSH-CAM single point (12 atoms, 36 k-points): 79 s on 16 vCPUs (Intel Xeon).", "Our DFT code, DD-RSH-CAM's screened stand-in single point with band energies (12 atoms, 36 k-points, bands at 2 k-points): 88 s on 16 vCPUs (Intel Xeon).", "Its runs, timed or not, include those on the perfect crystal, and any on an element, but not those behind its hull of competing phases."]}}